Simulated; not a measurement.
{"formula": "VP3", "space_group": "Imm2", "property": "optical response and colour of a metal", "method": {"name": "r²SCAN", "program": "dft", "known_error": "In our tests on 21 metals, its reflectance near 633 nm missed the measured one by 4 percentage points in the median, but by 19 to 28 in copper, TiN and AuAl₂, and in an earlier test by 38 in VN."}, "notes": ["The spectrum is that of independent particles, without local fields or spin–orbit coupling. The free electrons' damping isn't calculated, but taken as 0.1 eV. The transitions between bands are smeared by 0.1 eV, and their lifetimes, which would smooth peaks and dips, are left out.", "A reflectance is a flat surface's at normal incidence, and the colour is that of its mirror reflection in daylight. They and ε are means over polarisations. The film is free-standing and has that mean ε, and the sunlight is AM1.5G. The sphere is far smaller than the wavelength, and a value for a range is a mean over photon energy."], "caution": "Some of these results are doubtful; see the notes after them.", "structure": {"cell": {"a": 3.13, "b": 7.501, "c": 4.828}, "sites": [["V", "2a", 0, 0, 0], ["P", "2b", 0, 0.5, 0.1306], ["P", "4d", 0, 0.3152, 0.7926]], "relaxed_in": "r²SCAN", "starting_structure": "a calculated one from the Alexandria database"}, "values": {"unscreened_plasma_energy_of_free_electrons_eV": null, "polarisation_of_plasmon_and_onset": "none, as they are those of the mean ε", "lowest_plasmon_eV": null, "interband_onset_eV": null, "reflectance_percent": {"450 nm": 52, "550 nm": 51, "633 nm": 48, "650 nm": 48}, "permittivity_at_633_nm": {"ε1": 23, "ε2": 15}, "interband_ε2": {"0.5 eV": 26, "0.75 eV": 14, "1 eV": 13, "1.25 eV": 14, "1.5 eV": 16, "2 eV": 16, "3 eV": 27, "5 eV": 18}, "colour_CIELAB": {"L*": 76, "a*": 0, "b*": -2, "C*": 2}, "sunlight_absorbed_by_an_opaque_piece_percent": 50, "daylight_through_a_10_nm_film_percent": 19, "width_of_hyperbolic_range_eV": 0.0, "absorption_of_a_small_sphere_in_water_um2_per_um3": {"400 to 700 nm": 5.6, "700 to 1350 nm": 2.4}, "mean_interband_ε2_from_800_to_2500_nm": 15}, "ground_state": {"method": "r²SCAN", "program": "dft", "energy_above_hull_meV_per_atom": 134, "magnetic_order": "none"}, "notes_on_the_results": {"notes": ["In this method it is a semimetal, whose few free carriers depend on how the Fermi level is smeared. Their plasma energy comes out about 1.0 eV (1.2 along a, 0.9 along b and 1.1 along c), which is too rough to count as a value, and the plasmon gets none either.", "Up to 8 eV, the mean ε₂ of the transitions between bands has a local peak of 30 at 3.3 eV. It is already over 1 at 0.3 eV, the lowest energy that is looked at, so no onset is given.", "The absorption of a small sphere of it in water has no strong, clear peak between 0.5 and 5 eV, but rises to 30 μm² per μm³ by 5 eV. The sphere's plasmon needs ε₁ near −3.5 and a small ε₂.", "From 4.05 eV to 4.48 eV, ε₁ is negative for one polarisation and positive for another, and that is the widest of several such stretches. But to count as hyperbolic it has to be larger in size than ε₂ in both, and no such range is 0.05 eV wide. Within that stretch it comes nearest at 4.13 eV, where ε is 1.8 + 20i along a, −2.7 + 30i along b and 1.2 + 22i along c.", "The remaining notes are on the crystal's structure and ground state.", "The ground state's bands, in r²SCAN, touch or overlap only slightly, and that functional can close a real gap."]}, "run_times": {"this_property": ["r²SCAN single point with independent-particle optics (4 atoms, 1,080 k-points, 39 bands, k·p interpolation between the k-points): 37 s on 4 vCPUs (Intel Xeon)."]}}